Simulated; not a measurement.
{"formula": "PbAuF5", "space_group": "C2/c", "property": "Mössbauer parameters", "of": {"nucleus": "197Au"}, "method": {"name": "r²SCAN+rVV10", "program": "dft", "known_error": "Those of linear gold(I) were 11 to 38% too small, and those of square-planar gold(III) up to 1.9 mm/s off, most of all where the measured one is near zero."}, "notes": ["Spin–orbit coupling is left out, which can move the gradients at and beside Pb and Au. In our tests it moved some heavy elements' by next to nothing, and Bi's in Bi₂Se₃ by over half.", "The remaining notes are on the crystal's structure and ground state.", "In our tests on compounds of Rh, Ir, Pd, Pt or Au with oxygen or a halogen, the gap in r²SCAN+rVV10 was typically 30 to 50% narrower than HSE06's, which may itself be too wide."], "values": {"sites": {"Au": {"isomer_shift_mm_per_s": null, "quadrupole_splitting_mm_per_s": -1.51, "Vzz_1e21_V_per_m2": -13.8, "asymmetry": 0.42, "Vzz_axis": "at 90° to its shortest bond (to F)"}}}, "structure": {"cell": {"a": 7.277, "b": 10.111, "c": 6.421, "beta": 100.1}, "sites": [["Pb", "4e", 0, 0.3453, 0.25], ["Au", "4a", 0, 0, 0], ["F", "4b", 0, 0.5, 0], ["F", "8f", 0.1813, 0.1225, 0.146], ["F", "8f", 0.1514, 0.149, 0.6162]], "relaxed_in": "r²SCAN+rVV10", "starting_structure": "a calculated one from the Alexandria database"}, "ground_state": {"method": "r²SCAN+rVV10", "program": "dft", "energy_above_hull_meV_per_atom": 41, "magnetic_order": "none"}, "notes_on_the_results": {"notes": ["The parameters are for atoms at rest. Velocities are for the γ ray of 77.3 keV. The splitting has the sign of eQVzz, for the ground level's tabulated quadrupole moment Q of +547 mb (Stone, IAEA, INDC(NDS)-0833, 2021).", "At Au the isomer shift comes out as −0.17 mm/s.", "By Löwdin's projections in the DFT code, Au's d orbitals hold 8.84 electrons, and dxy + dx²−y² − (dxz + dyz)/2 − dz² is −0.87, with z along the axis of Vzz. These counts move charge from anions to cations, so they compare only between sites with like neighbours, and to about 0.03 electron. A positive imbalance makes Vzz more positive, but uneven p orbitals, which aren't counted, often outweigh it.", "The isomer shift is against a source in Pt, from the density at the nucleus by a straight line that is fitted to the measured shifts of 12 sites. It misses those by nearly a fifth of their range, so the shift isn't given as a value."]}, "run_times": {"this_property": ["r²SCAN+rVV10 single point with electric field gradients (14 atoms, 180 k-points): 28 s on 4 vCPUs (Intel Xeon).", "r²SCAN+rVV10 single point (14 atoms, 180 k-points): 11 s on 16 vCPUs (AMD EPYC).", "Together these used 4.8 vCPU-minutes."]}}